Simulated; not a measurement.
{"formula": "BaCu2In5", "space_group": "Immm", "property": "electric field gradients and quadrupole couplings", "method": {"name": "r²SCAN", "program": "dft", "known_error": "In our tests on 74 crystals, 83 quadrupole couplings of various elements lay typically 10% from the measured ones, and within 25% four times in five, though small ones can be far off."}, "notes": ["The gradients are for atoms at rest. Vzz is the tensor's principal value of largest size. A coupling is the size of eQVzz/h, for the isotope's tabulated quadrupole moment Q (Stone, IAEA, INDC(NDS)-0833, 2021). A site's number counts its element's sites in the structure's order.", "Spin–orbit coupling is left out, which can move the gradients at and beside In. In our tests it moved some heavy elements' by next to nothing, and Bi's in Bi₂Se₃ by over half.", "At Ba, In1 and In2, a coarser mesh of k-points may change the gradient by up to a quarter, or by 0.04 × 10²¹ V/m² where it is small."], "structure": {"cell": {"a": 4.473, "b": 7.797, "c": 10.886}, "sites": [["Ba", "2a", 0, 0, 0], ["Cu", "4j", 0.5, 0, 0.2615], ["In", "2d", 0.5, 0, 0.5], ["In", "8l", 0, 0.1941, 0.3448]], "relaxed_in": "r²SCAN", "starting_structure": "a calculated one from the Alexandria database"}, "values": {"sites": {"Ba": {"Vzz_1e21_V_per_m2": 3.48, "asymmetry": 0.34, "isotope": "137Ba", "quadrupole_coupling_size_MHz": 19.9, "highest_NQR_line_MHz": 10.1}, "Cu": {"Vzz_1e21_V_per_m2": 0.85, "asymmetry": 0.15, "Vzz_axis": "along a", "isotope": "63Cu", "quadrupole_coupling_size_MHz": 4.51, "highest_NQR_line_MHz": 2.27}, "In1": {"Vzz_1e21_V_per_m2": -13.4, "asymmetry": 0.36, "isotope": "115In", "quadrupole_coupling_size_MHz": 250, "highest_NQR_line_MHz": 41.2}, "In2": {"Vzz_1e21_V_per_m2": -9.31, "asymmetry": 0.39, "isotope": "115In", "quadrupole_coupling_size_MHz": 174, "highest_NQR_line_MHz": 28.6}}}, "ground_state": {"method": "r²SCAN", "program": "dft", "energy_above_hull_meV_per_atom": 38, "magnetic_order": "none"}, "notes_on_the_results": {"notes": ["By Löwdin's projections, Cu's d orbitals hold 9.74 electrons, and dxy + dx²−y² − (dxz + dyz)/2 − dz² is 0.00, with z along the axis of Vzz. These counts move charge from anions to cations, so they compare only between sites with like neighbours, and to about 0.03 electron. A positive imbalance makes Vzz more positive, but uneven p orbitals, which aren't counted, often outweigh it.", "The remaining notes are on the crystal's structure and ground state.", "The crystal's relaxation began in space group C2/m with 8 atoms in the primitive cell, and ended within 0.03 Å of the higher symmetry of space group Immm."]}, "run_times": {"this_property": ["r²SCAN single point with electric field gradients, 2 runs (8 atoms): 20 s (1,134 k-points) and 37 s (2,160 k-points) on 16 vCPUs (AMD EPYC).", "r²SCAN single point (8 atoms, 539 k-points): 17 s on 16 vCPUs (AMD EPYC).", "Together these used 20 vCPU-minutes."]}}